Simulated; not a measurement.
{"formula": "C13H11NO3S", "space_group": "P-1", "property": "band gap", "method": {"name": "HSE06, without phonons or spin–orbit coupling, but for the values that name the coupling", "program": "dft", "known_error": "In our tests on crystals of molecules or rare-gas atoms, HSE06's gap was 2 to 4.6 eV narrower than our G₀W₀'s and 3.8 narrower than one measured band gap, though 0.3 above one edge of absorption."}, "notes": ["HSE06's band edges were sought on its k-mesh, at points where the ground state's bands lie at or near their edges, and where its own levels pointed to a narrower gap. So a place that symmetry doesn't fix is usually taken from those bands, and is only rough.", "Coordinates of k are in the reciprocal axes of the conventional cell."], "values": {"band_gap_eV": 4.53, "gap_type": "indirect", "valence_top_at": "zone-boundary point k = (0.5, −0.5, 0)", "conduction_bottom_at": "zone-boundary point k = (−0.5, 0.5, 0.5)", "least_direct_gap_eV": 4.57, "least_direct_gap_at": "near k = (0.49, −0.45, 0.11)", "band_gap_with_spin_orbit_eV": 4.53}, "structure": {"cell": {"a": 5.617, "b": 10.08, "c": 10.085, "alpha": 90.1, "beta": 97.04, "gamma": 100.35}, "sites": [["C", "2i", 0.0045, 0.068, 0.2665], ["C", "2i", 0.071, 0.8441, 0.3245], ["C", "2i", 0.1393, 0.9652, 0.2618], ["C", "2i", 0.1377, 0.1725, 0.6115], ["C", "2i", 0.1743, 0.3072, 0.9905], ["C", "2i", 0.2031, 0.9505, 0.6682], ["C", "2i", 0.2373, 0.4122, 0.0844], ["C", "2i", 0.2767, 0.0721, 0.6078], ["C", "2i", 0.3319, 0.2167, 0.9804], ["C", "2i", 0.3862, 0.6637, 0.8407], ["C", "2i", 0.4496, 0.7687, 0.935], ["C", "2i", 0.4572, 0.428, 0.169], ["C", "2i", 0.4881, 0.4528, 0.7382], ["H", "2i", 0.0037, 0.2965, 0.9245], ["H", "2i", 0.0642, 0.1634, 0.2204], ["H", "2i", 0.1191, 0.4846, 0.094], ["H", "2i", 0.1782, 0.7648, 0.324], ["H", "2i", 0.197, 0.5215, 0.621], ["H", "2i", 0.2139, 0.6535, 0.7766], ["H", "2i", 0.3004, 0.9801, 0.2105], ["H", "2i", 0.3058, 0.8698, 0.6624], ["H", "2i", 0.2853, 0.1356, 0.9058], ["H", "2i", 0.3264, 0.8389, 0.9433], ["H", "2i", 0.4379, 0.0896, 0.5569], ["O", "2i", 0.0103, 0.3542, 0.4448], ["O", "2i", 0.3888, 0.6358, 0.2533], ["O", "2i", 0.4329, 0.3104, 0.4624], ["N", "2i", 0.2856, 0.4429, 0.6433], ["S", "2i", 0.2219, 0.3217, 0.5253]], "relaxed_in": "r²SCAN+rVV10", "starting_structure": "a measured one from the Crystallography Open Database"}, "ground_state": {"method": "r²SCAN+rVV10", "program": "dft", "energy_above_hull_meV_per_atom": 227, "band_gap_eV": 3.77, "magnetic_order": "none"}, "notes_on_the_results": {"notes": ["Spin–orbit coupling doesn't change the gap in r²SCAN on this structure, and so is taken not to change HSE06's.", "The remaining notes are on the crystal's structure and ground state.", "Its volume ends 7% smaller than in the measured structure from which it began. The calculation leaves out thermal and zero-point expansion."]}, "run_times": {"this_property": ["HSE06 single point with band energies (58 atoms, 12 k-points, bands at 6 k-points): 2.0 min on 16 vCPUs (Intel Xeon).", "r²SCAN single point, 2 runs (58 atoms): 11 s (20 k-points) and 27 s (72 k-points) on 16 vCPUs (Intel Xeon).", "r²SCAN single point with band energies, 3 runs (58 atoms, 20 k-points): from 12 s (bands at 31 k-points) to 37 s (bands at 75 k-points) on 16 vCPUs, summing to 83 s.", "r²SCAN+SOC single point with band energies (58 atoms, 20 k-points, with a search for the band edges over many further k-points): 31 s on 16 vCPUs (Intel Xeon).", "Together these used 73 vCPU-minutes.", "Of these, the runs added for a study of the band edges with spin–orbit coupling (methods run: r²SCAN, r²SCAN+SOC) used 41 vCPU-minutes.", "A calculation may also rest on runs that weren't added for it."]}}